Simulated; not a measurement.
{"formula": "Zn2CoPoO6", "space_group": "C2/c", "property": "magnetic ground state among collinear orders", "method": {"name": "r²SCAN+U (U = 2.3 eV on Co)", "program": "dft", "known_error": "On oxides and halides with a U in our tests, it told rightly whether a magnet has a net moment or is an antiferromagnet in 158 of 184, missed measured ordered moments by 0.3 μB on average, and gave an order to 10 of 11 that really have none."}, "notes": ["The moments are spins alone, and a site's is that within a sphere whose radius is about 0.4 of its atom's shortest bond.", "A label such as O1 counts that element's sites, in the structure's order.", "The values with spin–orbit coupling rest on a further run, with no atom moved and the spins started along c. All the others leave it out.", "Nearly all the compounds of Po from which the hull is built are copies of like elements' compounds, so a missing competing phase is likelier than usual.", "The ground state's two gaps alone don't show whether spin–orbit coupling has inverted the bands.", "Without spin–orbit coupling, the gap in r²SCAN+U of a compound of Pb, Bi or Po can be far wider than the real one, as it is in PbTe and Bi₂Te₃."], "caution": "Some of these results are doubtful; see the notes after them.", "structure": {"cell": {"a": 9.838, "b": 9.198, "c": 5.434, "beta": 99.18}, "sites": [["Zn", "8f", 0.1905, 0.0958, 0.3074], ["Co", "4e", 0, 0.4123, 0.25], ["Po", "4e", 0, 0.7657, 0.25], ["O", "8f", 0.1085, 0.2536, 0.102], ["O", "8f", 0.1083, 0.4091, 0.6194], ["O", "8f", 0.1322, 0.0863, 0.6357]], "relaxed_in": "r²SCAN+U (U = 2.3 eV on Co)", "starting_structure": "a guess, made by putting other elements into another crystal's structure, with its cell estimated from like compounds, by learned potentials and a fit to DFT's volumes"}, "values": {"magnetic_order": "ferromagnetic", "kind_of_order_is_decided_in_this_method": false, "net_moment_μB_per_formula_unit": 3.0, "magnetisation_T": 0.29, "site_moments_μB": {"Co": 2.62, "O1": 0.04, "O2": 0.06}, "with_spin_orbit": {"sizes_of_spin_moments_μB": {"Co": 2.61}, "net_spin_moment_μB_per_formula_unit": 3.0}, "without_it_on_the_same_k_points": {"sizes_of_spin_moments_μB": {"Co": 2.62}, "net_spin_moment_μB_per_formula_unit": 3.0}, "list_of_orders": [{"order": "spins opposed in all of the Co–Co pairs at 3.16 Å, all at 6.02 Å and none at 6.73 Å", "energy_meV_per_magnetic_atom": -1.2}, {"order": "spins opposed in half of the Co–Co pairs at 3.16 Å, all at 6.02 Å and half at 6.73 Å", "energy_meV_per_magnetic_atom": -0.9}, {"order": "spins opposed in all of the Co–Co pairs at 3.16 Å, half at 6.02 Å and half at 6.73 Å", "energy_meV_per_magnetic_atom": -0.8}, {"order": "spins opposed in all of the Co–Co pairs at 3.16 Å, none at 6.02 Å and all at 6.73 Å", "energy_meV_per_magnetic_atom": -0.7}, {"order": "parallel spins", "energy_meV_per_magnetic_atom": 0}]}, "ground_state": {"method": "r²SCAN+U", "program": "dft", "energy_above_hull_meV_per_atom": 79}, "notes_on_the_results": {"notes": ["By their coarse meshes of k-points, the list's energies can be several meV off.", "The magnetic order is undecided, since the lowest states are too close to rank with confidence. One of them has opposed spins and no net moment, and the values are for another.", "This is the lowest state found from 11 collinear starts. The list's distances and energies, per Co, are from rougher runs with fewer k-points, on the structure relaxed from parallel spins. With the full k-points, and relaxed only where that promised a gain, the best other state lies 2.2 meV per Co higher. The list leaves out further states, from −0.7 up.", "The electrons with a U may settle in several states, and this is the lowest that a search found in this cell. A run that starts from free atoms' orbitals, with high parallel spins, ends instead in an insulator. Before DFT's relaxation, which may have begun from a structure that a learned potential had relaxed, that lies 6 meV per atom above the lowest state that a search of the orbitals finds."]}}